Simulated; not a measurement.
{"formula": "KAcCoO4", "space_group": "P2_1/m", "property": "altermagnetism and spin splitting", "method": {"name": "r²SCAN+U (U = 2.3 eV on Co)", "program": "dft", "known_error": "Its classing of a given order agreed with a second analysis for all 137 antiferromagnets in our tests, so it is as sure as the calculated order and structure."}, "notes": ["These values belong to the calculated collinear order, which may well not be the real one, and another order would have others.", "In the calculated order, spins are opposed in half of the Co–Co pairs at 4.60 Å and in half at 5.30 Å. The real crystal's pattern can be another.", "The values leave out spin–orbit coupling.", "The remaining notes are on the crystal's structure and ground state.", "In our tests on oxides, the gap in r²SCAN with a U missed measured ones by 0.5 eV on average, and was about as often too wide as too narrow.", "r²SCAN+U can choose the wrong magnetic order, or give one to a crystal that really has none."], "values": {"is_altermagnet": false, "largest_spin_moment_within_a_sphere_μB": 2.95}, "structure": {"cell": {"a": 6.341, "b": 5.716, "c": 7.92, "beta": 88.31}, "sites": [["K", "2e", 0.0945, 0.25, 0.3637], ["Co", "2e", 0.7985, 0.25, 0.8438], ["Ac", "2e", 0.293, 0.25, 0.9201], ["O", "2e", 0.9073, 0.25, 0.0504], ["O", "2e", 1.0175, 0.25, 0.6968], ["O", "4f", 0.3784, 0.5064, 0.1661]], "relaxed_in": "r²SCAN+U (U = 2.3 eV on Co)", "starting_structure": "a calculated one from the Alexandria database"}, "ground_state": {"method": "r²SCAN+U", "program": "dft", "energy_above_hull_meV_per_atom": 103, "magnetic_order": "antiferromagnetic"}, "notes_on_the_results": {"notes": ["It isn't an altermagnet, since a translation takes one spin's atoms to the other's, which makes the two spins' bands the same at every k-point. None of the orders that were searched is one."]}}